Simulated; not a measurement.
{"formula": "Li2Mg2(SO4)3", "space_group": "Pbcn", "property": "point defect", "of": {"defect": "Li vacancy"}, "method": {"name": "HSE06 supercell at one k-point, with the atoms held where r²SCAN left them after a search in PBEsol, and corrected for its size", "program": "VASP 6.6.1, with our DFT code for the band gap and the permittivities, and pydefect 0.10.1 for the correction", "known_error": "This sort of defect wasn't checked systematically, but donors' levels deeper than 0.1 eV were 0.3 eV from measured ones on average, and anion vacancies' 0.5 eV; it binds localised holes less deeply than our study in r²SCAN, by up to 2 eV in the widest gaps."}, "notes": ["Charges from +1 to −1 were calculated, in a supercell of 76 atoms whose images lie 8.6 Å apart. There, at one mean-value k-point, away from Γ, VASP relaxed seven defect structures with PBEsol, and then, with r²SCAN, the best at each charge that the defect held. A relaxation stops, often at its first step in the second functional, once it is predicted to gain under 4 meV more in the first or 8 meV in the second, and that gain is counted. One that runs out of steps may have up to 50 meV left. The size correction (after Kumagai and Oba) uses a static permittivity of 5.2 to 5.5 by axis.", "The remaining notes are on the crystal's structure and ground state.", "The gap in r²SCAN is typically 20 to 30% too narrow, by our tests."], "caution": "Some of these results are doubtful; see the notes after them.", "structure": {"cell": {"a": 12.143, "b": 8.56, "c": 8.707}, "sites": [["Li", "8d", 0.1808, 0.2146, 0.2233], ["Mg", "8d", 0.1106, 0.2542, 0.5417], ["S", "4c", 0, 0.4528, 0.25], ["S", "8d", 0.1484, 0.1049, 0.8953], ["O", "8d", 0.0353, 0.1483, 0.9305], ["O", "8d", 0.0629, 0.4535, 0.6412], ["O", "8d", 0.0786, 0.3491, 0.332], ["O", "8d", 0.16, 0.0672, 0.3925], ["O", "8d", 0.1819, 0.1671, 0.7432], ["O", "8d", 0.2226, 0.1697, 0.015]], "relaxed_in": "r²SCAN", "starting_structure": "a measured one from the Crystallography Open Database"}, "values": {"host_band_gap_eV": 7.77, "stable_charges": [0, -1], "further_charges_may_be_stable": true, "transition_levels": [{"charges": "0/-1", "above_valence_band_eV": 0.74, "below_conduction_band_eV": 7.03}]}, "ground_state": {"method": "r²SCAN", "program": "our DFT code", "energy_above_hull_meV_per_atom": 0, "magnetic_order": "none"}, "notes_on_the_results": {"notes": ["VASP then ran HSE06 on two of the defect's structures and on the perfect cell, with the atoms held. Those are the states that were stable in r²SCAN or might become so, and the hybrid hasn't tested any other charge. The valence-band top is the perfect cell's highest level, moved by r²SCAN's step from its k-point to the true top, and the gap of 7.8 eV is HSE06's by our DFT code.", "As the Fermi level rises through the gap, the defect's charge goes from 0 to −1. (0/−1) lies 0.74 eV above the valence-band top and 7.03 eV below the conduction-band bottom. No positive state was found to be stable in the gap (but no starting structure put a second hole into the first one's distortion).", "Counting from the valence-band top, the study from r²SCAN's energies, in the same gap, has (0/−1) at 2.05 eV. That study's energy at a charge of 0 isn't plain r²SCAN's, whose self-interaction tends to spread a carrier. The trapped hole's energy is taken from its orbital, as calculated in the same structure without that carrier.", "At a charge of −1, its 4 nearest O (at first 1.92 to 1.96 Å away) move about 0.1 Å outwards. At a charge of 0, with one unpaired electron and 83% of the atoms' spin on two O, its 4 nearest O (at first 1.92 to 1.96 Å away) move about 0.05 Å outwards.", "With self-interaction taken out, the study in r²SCAN traps a hole 2.05 eV from the valence-band top, at a charge of 0. Methods can differ by half an eV or more on such a carrier, even on one structure.", "The study in r²SCAN has these doubts, which the hybrid hasn't tested. With the Fermi level at the conduction-band bottom, Mg on Li's site and a distant vacancy of Mg together cost 1.6 eV less, so there this vacancy may turn into such a pair.", "HSE06 often makes so wide a gap too narrow, by a few tenths of an eV or, in the widest, by over 2 eV, so levels may lie further from one edge or both than is given, and one just inside the true gap may be missed."]}, "run_times": {"this_property": ["Our DFT code, r²SCAN single point (76 atoms, 18 k-points): 9 s on 16 vCPUs (AMD EPYC).", "Our DFT code, HSE06 single point (76 atoms, 8 k-points): 5.8 min on 32 vCPUs (Intel Xeon).", "Our DFT code, r²SCAN single point with band energies (76 atoms, 24 k-points, bands at 4 k-points): 12 s on 16 vCPUs (AMD EPYC).", "Our DFT code, r²SCAN DFPT Γ-point phonons, permittivity and Born charges with their ground state (76 atoms, 18 k-points, further k-points of its own for the field's response): 9.7 min on 16 vCPUs (Intel Xeon).", "pydefect, finite-size charge corrections, 16 runs: 2 to 3 s each on 4 vCPUs (AMD EPYC), summing to 43 s.", "Its runs, timed or not, include those on the perfect crystal, and the semilocal search for the defect's structures."]}}